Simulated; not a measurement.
{"formula": "LiBaB9O15", "space_group": "R3c", "property": "Bader charges", "method": {"name": "r²SCAN, with Bader's analysis of the density", "program": "our DFT code", "known_error": "In our tests on over 100 crystals, our DFT code's and VASP's mean charges of an element differed by 0.01 e in the median, and by about 0.3 e at most, in perchlorates, where our DFT code's match a calculation with all the electrons."}, "notes": ["A Bader charge is not an oxidation state: in a salt it's usually smaller, and in an alloy it also counts how the atoms share the space.", "Our own script averages the atoms' charges, and gives any maximum of the density on a bond between two like atoms of a non-metal or metalloid to those atoms.", "The remaining notes are on the crystal's structure and ground state.", "The gap in r²SCAN is typically 20 to 30% too narrow, by our tests."], "structure": {"cell": {"a": 11.001, "c": 17.074}, "sites": [["Li", "6a", 0, 0, -0.0001], ["Ba", "6a", 0, 0, 0.2389], ["B", "18b", -0.0014, 0.43, 0.4831], ["B", "18b", 0.0656, 0.2684, 0.4222], ["B", "18b", 0.1296, 0.3984, 0.2111], ["O", "18b", 0.0168, 0.2682, 0.2053], ["O", "18b", 0.079, 0.3972, 0.4273], ["O", "18b", 0.1048, 0.5513, 0.0267], ["O", "18b", 0.1603, 0.4958, 0.1506], ["O", "18b", 0.2184, 0.4405, 0.2729]], "relaxed_in": "r²SCAN", "starting_structure": "a measured one from the Crystallography Open Database"}, "values": {"mean_charges_e": {"Li": 0.92, "Ba": 1.75, "B": 2.43, "O": -1.64}, "mean_basin_volumes_Å3": {"Li": 3.5, "Ba": 25.2, "B": 1.5, "O": 16.5}}, "ground_state": {"method": "r²SCAN", "program": "our DFT code", "energy_above_hull_meV_per_atom": 0, "magnetic_order": "none"}, "notes_on_the_results": {"notes": ["The basins leave out 3% of the cell, where the density is under 0.001 electrons per bohr³."]}, "run_times": {"this_property": ["Our DFT code, r²SCAN single point with Bader charges (52 atoms, 80 k-points): 38 s on 16 vCPUs (AMD EPYC)."]}}